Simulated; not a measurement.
{"formula": "Ga3O3(AsO4)", "space_group": "R3m", "property": "large polarons", "method": {"name": "r²SCAN, by Fröhlich's model and Feynman's solution of it, from the band masses, the Born charges and the vibrations at Γ", "program": "dft", "known_error": "In our tests on six simple semiconductors and halides, the electrons' coupling lay within 20% of the value that follows from measurements in five (listed by Devreese, arXiv:cond-mat/0004497) and was half of it in CuCl (whose measured phonon we took from memory), and holes, edges of d or f bands and compounds of Pb, Bi or Po weren't tested."}, "notes": ["Spin–orbit coupling is left out. Where an edge is made of the levels of As, other than s levels, it can change that carrier's mass severalfold, and the other values change with the mass.", "Masses are in electron masses, at the polar phonons' energy from each band edge, and α is the Fröhlich coupling. The model leaves out short-range forces, which can trap a carrier whatever its α.", "Here k is in the reciprocal vectors of the cell that is given.", "The remaining notes are on the crystal's structure and ground state.", "The gap in r²SCAN is typically 20 to 30% too narrow, by our tests."], "caution": "Some of these results are doubtful; see the notes after them.", "values": {"electron_frohlich_coupling": 1.49, "electron_polaron_binding_meV": 101, "electron_polaron_mass_m_e": 0.4, "hole_frohlich_coupling": 6.15, "hole_polaron_binding_meV": null, "hole_polaron_mass_m_e": null, "mean_longitudinal_polar_phonon_meV": 67}, "structure": {"cell": {"a": 8.02, "c": 6.842}, "sites": [["Ga", "9b", 0.1281, 0.8719, 0], ["As", "3a", 0, 0, 0.5887], ["O", "3a", 0, 0, 0.8407], ["O", "9b", 0.2064, 0.7936, 0.7751], ["O", "9b", 0.2168, 0.7832, 0.2048]], "relaxed_in": "r²SCAN", "starting_structure": "a calculated one, made by putting other elements into a structure from the Materials Project or the Crystallography Open Database and relaxing it with the learned potential PET-OMat"}, "ground_state": {"method": "r²SCAN", "program": "dft", "energy_above_hull_meV_per_atom": 16, "magnetic_order": "none"}, "notes_on_the_results": {"notes": ["ε∞ is 3.46 and ε₀ is 9.58, and 1/ε∞ − 1/ε₀, as a mean over directions, is 0.184. The longitudinal polar modes that screen most lie between 32 and 124 meV. One mean stands for them only roughly.", "Electrons, at Γ: the conductivity mass is 0.30, and α uses ⟨√m⟩² = 0.30. Summed over the polar modes, α is 1.49, and with a mean phonon of 67 meV the length √(ħ/2mω) is 13.7 Å. The polaron is bound by 101 meV, and its mass is 0.40.", "Holes, at the zone-boundary point k = (0.5, 0, 0.5): the conductivity mass is 4.9, and α uses ⟨√m⟩² = 5.2. Summed over the polar modes, α is 6.15, and with a mean phonon of 67 meV the length √(ħ/2mω) is 3.3 Å. The polaron is bound by 462 meV, and its mass is 45. The polaron's binding and mass count as no value, since so strongly coupled a carrier may well trap itself and hop, which a large polaron's model doesn't describe."]}, "run_times": {"this_property": ["r²SCAN DFPT Γ-point phonons, permittivity and Born charges with their ground state (11 atoms, 100 k-points, further k-points of its own for the field's response): 37 s on 4 vCPUs (Intel Xeon 6975P-C).", "r²SCAN single point with band energies, 2 runs (11 atoms, 100 k-points): 20 s (bands at 56 k-points) and 27 s (bands at 98 k-points) on 4 vCPUs (Intel Xeon).", "Together these used 5.6 vCPU-minutes."]}}